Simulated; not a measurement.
{"reaction": "[In(H₂O)₆]³⁺ + C₄H₅NO₄²⁻ ⇌ [In(C₄H₅NO₄)(H₂O)₃]⁺ + 3 H₂O", "what": "Binding of C₄H₅NO₄²⁻, to give In(III) with 1 × L-aspartate, at a net charge of +1", "ligand": {"name": "L-aspartate", "as_a_neutral_molecule": "C₄H₇NO₄", "SMILES_without_its_movable_protons,_and_with_its_donors_numbered": "[NH2:1][C@@H](CC([O-:4])=[O:5])C([O-:2])=[O:3]"}, "about": "An equilibrium in water at 25 °C and infinite dilution, of the sort that decides what wet etches, cleans and polishes dissolve and keep in solution. A complex here has one central atom, and is given in its lowest form found, with whatever number of bound waters that has. Ions and ligands are crossed to fill series, so many of these species would really precipitate, polymerise or react further, or form too slowly to be seen, and none of that is considered.", "series": ["Binding of C₄H₅NO₄²⁻, to give M(III) with 1 × L-aspartate, at a net charge of +1", "Binding of L, with a charge of −2, to give In(III) with 1 × L, at a net charge of +1", "Binding of C₄H₅NO₄²⁻, to give In(III) with n × L-aspartate, at a net charge of +3 − 2n"], "method": {"solvent": "There are two models of the water, both inside a continuum. The fuller one gives each solute 12 explicit outer waters, beyond any that are bound to its centre. The other has no outer waters. The continuum has no hydrogen bonds, and hydrates small or highly charged ions too weakly, so without outer waters a reaction that neutralises charge is often too favourable by many powers of ten.", "structures": "The learned potential OrbMol-v2, with a cheap continuum and corrections from DFT, searched the number of bound waters, the donors, the protons' places, the shape and the conformation. The lowest forms were then relaxed in B3LYP-D4 by PySCF, in C-PCM water with SMD's radii, with def2-SVP on H to F, def2-TZVP on heavier atoms (less the main groups' f functions), and diffuse functions on N, chalcogens and halogens. They were ranked by their free energy in ωB97M-V, the main method, less 8 kJ/mol for each bound water, which is our estimate of its gain from outer waters. The lowest was given outer waters, as were any close second and any likely form with one or two more bound waters, which may last only among outer ones. The lowest of those was then taken, by that method and the potential's vibrations, or by DFT's own where those were in doubt. It's used in every method. The model with no outer waters uses the form from which that cluster was begun, which needn't be its own lowest. Except under its clusters, a species is described below as it is with no outer waters.", "outer_waters": "The learned potential searched about 250 arrangements of the outer waters on that form, and B3LYP-D4 relaxed the whole of the likeliest cluster in which the solute keeps its protons and ligands. Its vibrations are from one-sided differences of DFT's forces, less the potential's estimate of their anharmonic error. A solute X has the chemical potential of X(H₂O)₁₂, less that of (H₂O)₁₂ at a twelfth of the liquid's concentration. One minimum so stands for the liquid's many arrangements. Bound waters may come off as it relaxes, which leaves more than 12 outer ones, and those further ones are subtracted at water's own chemical potential. The solute's conformation isn't searched again among the waters, so it may keep an inner hydrogen bond that they would really open. A free ligand, or an ion with only water's ligands, usually has the mean of two or three independent searches. Any CCSD(T) value with outer waters is ωB97M-V's, plus what CCSD(T) changes in the reaction without them, in which each proton is for this counted as H₃O⁺ less H₂O. There is none if a species has another form among the waters.", "free_energies": "All methods share the terms for nuclear motion: a rigid rotor with B3LYP-D4's unscaled harmonic vibrations, from differences of its forces, with Grimme's free-rotor entropy for modes under about 100 cm⁻¹. Small imaginary wavenumbers, which waters' nearly free turns often give, count as real. The terms include the spin's multiplicity and the symmetry number, which for a complex and its clusters is that of its donors on the nearest ideal polyhedron, halved if it's chiral and its ligand isn't. A linear complex has the whole molecule's, if that is larger. Other forms, conformers and orbital degeneracy aren't counted. Solutes are at 1 mol/L, and water is the pure liquid.", "energies": "Final energies are single points by PySCF, in the def2-TZVPD basis with density fitting, in SMD's continuum of water at 25 °C, with SMD18's radii for Br and I and at least 2 Å for each metal. Elements past Kr have def2's scalar-relativistic core potentials, and there is no other relativity, no spin–orbit coupling and no counterpoise correction. The second continuum is C-PCM, with 1.2 times the van der Waals radii (1.32 Å for H, and at least 2.4 Å for metals) and no surface tensions. The values in a vacuum are on the same structures. There most ions with two or more negative charges don't bind their last electrons, which only the basis holds in. CCSD(T) is a composite estimate of its basis limit in a vacuum, with ωB97M-V's solvation energy added: Hartree–Fock in quadruple zeta, MP2's correlation extrapolated from triple and quadruple zeta (both by PySCF), and Psi4's DLPNO-CCSD(T) less its local MP2 in triple zeta, with its normal cut-offs, but for a tight one on pairs and looser ones on triples. The bases are jun-cc-pV(n+d)Z for H, B to F and Al to Cl, cc-pwCVnZ for the d block, and aug-cc-pwCVnZ less its highest diffuse shell for the heavier p block, with core potentials from Cu on. The d block's outer cores and the heavier p block's d shells are correlated, and other cores are frozen. On 14 small reactions of ours, the local approximation was 0.014 eV (0.6% of their mean size) from canonical CCSD(T) on average, and at most 0.04 eV (3%), and bound every complex a little too weakly.", "water": "With outer waters, a water molecule's chemical potential is the step from (H₂O)₁₂ to (H₂O)₁₃, by the means of about 16 searches of each. Without them, it's that of one molecule in the continuum, at 55.34 mol/L.", "properties": "Charges, spins and Wiberg's bond orders are of ωB97M-V's orbitals in SMD, in intrinsic atomic orbitals that are built on the free atoms' Hartree–Fock orbitals. The frontier levels are that calculation's too, where the lowest empty one is often a diffuse state, and the dipole is about the centre of mass.", "tests": "Of 464 species that were searched again with twice the starts, 13 came out over 14 kJ/mol lower with outer waters, which is 2.5 powers of ten in a constant, and 13 as much higher. The largest fall was 25 kJ/mol. Of 925 searches of outer waters on ions that had several, 1 ended over 25 kJ/mol above their middle one, or the lower of two. Such a stray is left out, but wouldn't be noticed in a complex with a ligand, which nearly always has only one. In 189 reactions with no outer waters, ωB97M-V/def2-QZVPPD was 2.9 kJ/mol from the main method on average (4.2% of their free energies' mean size). In 189 reactions with no outer waters, ωB97M-V by Psi4 was 0.9 kJ/mol from the main method on average (1.3% of their free energies' mean size).", "runs": "The runs below include those on rival forms, whose warnings needn't apply to the forms that are used."}, "results": [{"model": "with 12 outer waters", "equation": "[In(H₂O)₆]³⁺ + C₄H₅NO₄²⁻ ⇌ [In(C₄H₅NO₄)(H₂O)₃]⁺ + 3 H₂O", "known_error": "Against 553 binding constants that were measured, or follow from measured constants, ωB97M-V's values with 12 outer waters were 2.5 powers of ten off on average (50% of their mean size), with a mean error of +1.8. The other methods' average misses were: PBE0-D3(BJ) 3.3, r²SCAN-D4 2.9, CCSD(T) 2.5 (on 131). Between like-charged cases that differ only in the ion or the ligand, the 2741 changes were off by 67% of their measured mean size, and 92% of the 1754 of a power of ten or more had the right sign. Within one oxidation state, the 2708 changes were off by 67% of their measured mean size, and 92% of the 1736 of a power of ten or more had the right sign. The check of ωB97M-V, whose marks were 2 powers of ten, 50% and 85%, was missed. For the 80 with a ligand that we class, like this one, as binding by three or more donors, the mean error was +6.2, with a standard deviation of 4.0. For the 22 with this case's charges, the mean error was +1.6, with a standard deviation of 1.7. For the 17 with this ion, the mean error was +0.4, with a standard deviation of 2.4. Too few have this ligand to give an error for those.", "scatter": "Independent searches of one solute's outer waters scatter by about 6 kJ/mol, which here is a standard deviation of about 1.4 in the value.", "log₁₀ K of binding": {"ωB97M-V": 12.6, "PBE0-D3(BJ)": 15.0, "r²SCAN-D4": 13.1, "CCSD(T)": 15.5}, "agreement": "The 4 methods agree in sign, and span 2.9, or 23% of ωB97M-V's value. They share the structures and the model of the water, whose errors aren't in that spread."}, {"model": "with no outer waters", "equation": "[In(H₂O)₆]³⁺ + C₄H₅NO₄²⁻ ⇌ [In(C₄H₅NO₄)(H₂O)₃]⁺ + 3 H₂O", "known_error": "Against 553 binding constants that were measured, or follow from measured constants, ωB97M-V's values with no outer waters were 9.3 powers of ten off on average (185% of their mean size), with a mean error of +9.3. The other methods' average misses were: PBE0-D3(BJ) 10.0, r²SCAN-D4 10.1, LC-ωPBE-D3(BJ) 10.4, CCSD(T) 9.1 (on 188). Between like-charged cases that differ only in the ion or the ligand, the 2741 changes were off by 121% of their measured mean size, and 93% of the 1754 of a power of ten or more had the right sign. Within one oxidation state, the 2708 changes were off by 120% of their measured mean size, and 93% of the 1736 of a power of ten or more had the right sign. The check of ωB97M-V, whose marks were 2 powers of ten, 50% and 85%, was missed. For the 80 with a ligand that we class, like this one, as binding by three or more donors, the mean error was +16.8, with a standard deviation of 9.9. For the 22 with this case's charges, the mean error was +14.4, with a standard deviation of 6.3. For the 17 with this ion, the mean error was +11.2, with a standard deviation of 5.1. Too few have this ligand to give an error for those.", "log₁₀ K of binding": {"ωB97M-V": 28.3, "PBE0-D3(BJ)": 29.3, "r²SCAN-D4": 28.4, "LC-ωPBE-D3(BJ)": 30.0, "CCSD(T)": 31.2}, "agreement": "The 5 methods agree in sign, and span 2.9, or 10% of ωB97M-V's value. They share the structures and the model of the water, whose errors aren't in that spread.", "in_another_continuum": {"ωB97M-V in C-PCM": 42.8}}], "free_energy's_parts_kJ_per_mol": {"ωB97M-V energy in a vacuum": -2310.3, "ωB97M-V SMD solvation": 2180.6, "B3LYP-D4 nuclear motion, with spin and symmetry": -31.6, "total with no outer waters": -161.3, "ωB97M-V change to the model with outer waters": 89.5, "total with 12 outer waters": -71.8}, "species": [{"species": "[In(H₂O)₆]³⁺", "spin": "singlet", "coordination_number": 6, "shape": "octahedral", "bonds_to_the_centre": [{"donor": "H₂O", "B3LYP-D4_lengths_Å": [2.191, 2.192, 2.193, 2.193, 2.197, 2.199], "ωB97M-V_bond_orders": [0.33, 0.33, 0.33, 0.33, 0.33, 0.33]}], "ωB97M-V_charges_e": {"In": 1.79, "H₂O, on average": 0.2}, "most_positive_proton": {"on": "O", "ωB97M-V_charge_e": 0.451, "B3LYP-D4_bond_length_Å": 0.974}, "ωB97M-V_levels_eV": {"highest filled": -13.05, "lowest empty": -0.287}, "ωB97M-V_dipole_D": 6.04, "ωB97M-V_SMD_solvation_energy_kJ_per_mol": -1974.4, "CCSD_T1_diagnostic": 0.0109, "B3LYP-D4_zero_point_energy_kJ_per_mol": 389.9, "symmetry_number": 24, "searched": {"relaxations by the learned potential": 264, "constitutions ranked by DFT": 9, "forms that DFT began to relax": 6}, "other_forms": [{"form": "[In(H₂O)₇]³⁺", "spin": "singlet", "shape": "capped trigonal prismatic", "donors": {"H₂O": 7}, "free_energy_above_it_with_no_outer_waters_kJ_per_mol": {"ωB97M-V": 15.3, "PBE0-D3(BJ)": 21.7, "r²SCAN-D4": 11.4, "LC-ωPBE-D3(BJ)": 23.9}}, {"form": "[In(H₂O)₈]³⁺", "spin": "singlet", "shape": "square antiprismatic", "donors": {"H₂O": 8}, "free_energy_above_it_with_no_outer_waters_kJ_per_mol": {"ωB97M-V": 23.5, "PBE0-D3(BJ)": 35.5, "r²SCAN-D4": 18.6, "LC-ωPBE-D3(BJ)": 40.1}}], "forms_compared_with_outer_waters": {"about": "Each is from its own search, and as DFT left it. Their free energies are by ωB97M-V and the learned potential's vibrations, and are unsure by about 10 kJ/mol. ", "forms": [{"form": "[In(H₂O)₆]³⁺", "spin": "singlet", "shape": "octahedral", "donors": {"H₂O": 6}, "free_energy_kJ_per_mol": 0}, {"form": "[In(H₂O)₈]³⁺", "spin": "singlet", "shape": "dodecahedral", "donors": {"H₂O": 8}}]}, "its_clusters_with_outer_waters": [{"hydrogen_bonds_given_to_the_outer_waters": 12, "hydrogen_bonds_taken_from_them": 3, "ωB97M-V_charge_on_them_e": 0.91, "B3LYP-D4_bonds_to_the_centre_Å": {"H₂O": [2.196, 2.199, 2.2, 2.203, 2.204, 2.215]}, "ωB97M-V_chemical_potential_less_that_with_no_outer_waters_kJ_per_mol": -68.6}, {"hydrogen_bonds_given_to_the_outer_waters": 12, "hydrogen_bonds_taken_from_them": 2, "ωB97M-V_charge_on_them_e": 0.98, "B3LYP-D4_bonds_to_the_centre_Å": {"H₂O": [2.168, 2.185, 2.198, 2.198, 2.219, 2.233]}, "ωB97M-V_chemical_potential_less_that_with_no_outer_waters_kJ_per_mol": -74.7}]}, {"species": "C₄H₅NO₄²⁻", "spin": "singlet", "most_positive_proton": {"on": "N", "ωB97M-V_charge_e": 0.29, "B3LYP-D4_bond_length_Å": 1.021}, "ωB97M-V_most_negative_donor's_charge_e": -0.79, "ωB97M-V_levels_eV": {"highest filled": -8.941, "lowest empty": 1.129}, "ωB97M-V_dipole_D": 2.37, "ωB97M-V_SMD_solvation_energy_kJ_per_mol": -837.8, "CCSD_T1_diagnostic": 0.0167, "B3LYP-D4_zero_point_energy_kJ_per_mol": 254.8, "symmetry_number": 1, "searched": {"relaxations by the learned potential": 220, "constitutions ranked by DFT": 1, "forms that DFT began to relax": 4}, "its_clusters_with_outer_waters": [{"hydrogen_bonds_given_to_the_outer_waters": 0, "hydrogen_bonds_taken_from_them": 10, "ωB97M-V_charge_on_them_e": -0.73, "ωB97M-V_chemical_potential_less_that_with_no_outer_waters_kJ_per_mol": -39.3}, {"hydrogen_bonds_given_to_the_outer_waters": 0, "hydrogen_bonds_taken_from_them": 10, "ωB97M-V_charge_on_them_e": -0.72, "ωB97M-V_chemical_potential_less_that_with_no_outer_waters_kJ_per_mol": -39.4}, {"hydrogen_bonds_given_to_the_outer_waters": 0, "hydrogen_bonds_taken_from_them": 9, "ωB97M-V_charge_on_them_e": -0.73, "ωB97M-V_chemical_potential_less_that_with_no_outer_waters_kJ_per_mol": -26.5}]}, {"species": "[In(C₄H₅NO₄)(H₂O)₃]⁺", "spin": "singlet", "coordination_number": 6, "shape": "octahedral", "opposite_each_other": ["H₂O and amine N of C₄H₅NO₄", "H₂O and carboxyl O (like atom 2) of C₄H₅NO₄", "H₂O and carboxyl O (like atom 4) of C₄H₅NO₄"], "bonds_to_the_centre": [{"donor": "carboxyl O (like atom 4) of C₄H₅NO₄", "B3LYP-D4_lengths_Å": [2.149], "ωB97M-V_bond_orders": [0.39]}, {"donor": "carboxyl O (like atom 2) of C₄H₅NO₄", "B3LYP-D4_lengths_Å": [2.176], "ωB97M-V_bond_orders": [0.36]}, {"donor": "amine N of C₄H₅NO₄", "B3LYP-D4_lengths_Å": [2.236], "ωB97M-V_bond_orders": [0.36]}, {"donor": "H₂O", "B3LYP-D4_lengths_Å": [2.214, 2.218, 2.233], "ωB97M-V_bond_orders": [0.31, 0.31, 0.3]}], "ωB97M-V_charges_e": {"In": 1.64, "C₄H₅NO₄": -1.21, "H₂O, on average": 0.19}, "most_positive_proton": {"on": "O", "ωB97M-V_charge_e": 0.447, "B3LYP-D4_bond_length_Å": 0.974}, "ωB97M-V_levels_eV": {"highest filled": -10.265, "lowest empty": 0.12}, "ωB97M-V_dipole_D": 24.7, "ωB97M-V_SMD_solvation_energy_kJ_per_mol": -539.3, "CCSD_T1_diagnostic": 0.0152, "B3LYP-D4_zero_point_energy_kJ_per_mol": 462.1, "symmetry_number": 1, "searched": {"relaxations by the learned potential": 264, "constitutions ranked by DFT": 32, "forms that DFT began to relax": 9}, "other_forms": [{"form": "[In(C₄H₆NO₄)(OH)(H₂O)₄]⁺", "spin": "singlet", "shape": "octahedral", "donors": {"carboxyl O (like atom 4) of C₄H₆NO₄": 1, "H₂O": 4, "OH": 1}, "the_ligands'_movable_protons_are_on": {"amine N": 1}, "free_energy_above_it_with_no_outer_waters_kJ_per_mol": {"ωB97M-V": 10.8, "PBE0-D3(BJ)": 8.9, "r²SCAN-D4": -2.7, "LC-ωPBE-D3(BJ)": 19.4}}, {"form": "[In(C₄H₅NO₄)(H₂O)₄]⁺", "spin": "singlet", "shape": "capped trigonal prismatic", "donors": {"amine N of C₄H₅NO₄": 1, "carboxyl O (like atom 4) of C₄H₅NO₄": 1, "carboxyl O (like atom 2) of C₄H₅NO₄": 1, "H₂O": 4}, "free_energy_above_it_with_no_outer_waters_kJ_per_mol": {"ωB97M-V": 12.3, "PBE0-D3(BJ)": 18.6, "r²SCAN-D4": 10.1, "LC-ωPBE-D3(BJ)": 20.4}}], "B3LYP-D4_harmonic_wavenumbers_cm⁻¹": "40 56 64 74 83 95 108 112 119 134 137 147 168 228 248 283 320 337 353 357 378 452 480 488 491 506 548 607 637 658 672 677 696 727 836 861 904 950 1012 1071 1106 1167 1232 1323 1335 1346 1373 1393 1406 1580 1583 1588 1588 1624 1666 3055 3108 3129 3467 3536 3719 3720 3723 3792 3793 3795", "B3LYP-D4_atoms_Å": "In 0.000 0.000 0.000; N -0.324 2.212 0.019; C 0.732 2.707 -0.895; C 2.094 2.775 -0.184; C 2.729 1.505 0.390; O 3.924 1.559 0.712; O 2.027 0.432 0.570; C 0.800 1.825 -2.164; O 0.424 0.596 -2.050; O 1.234 2.321 -3.207; H -1.253 2.457 -0.335; H -0.237 2.642 0.946; H 0.488 3.724 -1.230; H 2.825 3.224 -0.871; H 2.002 3.476 0.663; O -2.100 -0.654 -0.388; O 0.498 -2.103 -0.480; O -0.448 -0.583 2.093; H 1.419 -2.239 -0.765; H -0.006 -0.033 2.764; H -2.271 -0.911 -1.312; H 0.347 -2.733 0.246; H -1.393 -0.590 2.326; H -2.772 0.015 -0.170", "forms_compared_with_outer_waters": {"about": "Each is from its own search, and as DFT left it. Their free energies are by ωB97M-V and the learned potential's vibrations, and are unsure by about 10 kJ/mol. ", "forms": [{"form": "[In(C₄H₅NO₄)(H₂O)₃]⁺", "spin": "singlet", "shape": "octahedral", "donors": {"amine N of C₄H₅NO₄": 1, "carboxyl O (like atom 4) of C₄H₅NO₄": 1, "carboxyl O (like atom 2) of C₄H₅NO₄": 1, "H₂O": 3}, "free_energy_kJ_per_mol": 0}, {"form": "[In(C₄H₆NO₄)(OH)(H₂O)₄]⁺", "spin": "singlet", "shape": "octahedral", "donors": {"carboxyl O (like atom 4) of C₄H₆NO₄": 1, "H₂O": 4, "OH": 1}, "the_ligands'_movable_protons_are_on": {"amine N": 1}, "free_energy_kJ_per_mol": 16}, {"form": "[In(C₄H₆NO₄)(OH)(H₂O)₅]⁺", "spin": "singlet", "shape": "pentagonal bipyramidal", "donors": {"carboxyl O (like atom 4) of C₄H₆NO₄": 1, "H₂O": 5, "OH": 1}, "the_ligands'_movable_protons_are_on": {"amine N": 1}, "free_energy_kJ_per_mol": 29}]}, "its_clusters_with_outer_waters": [{"hydrogen_bonds_given_to_the_outer_waters": 8, "hydrogen_bonds_taken_from_them": 4, "ωB97M-V_charge_on_them_e": 0.44, "B3LYP-D4_bonds_to_the_centre_Å": {"carboxyl O (like atom 4) of C₄H₅NO₄": [2.186], "carboxyl O (like atom 2) of C₄H₅NO₄": [2.22], "amine N of C₄H₅NO₄": [2.231], "H₂O": [2.183, 2.192, 2.204]}, "ωB97M-V_chemical_potential_less_that_with_no_outer_waters_kJ_per_mol": -44.3}], "the_first_cluster's_B3LYP-D4_atoms_Å": "In 0.000 0.000 0.000; N -0.231 2.176 -0.439; C 0.848 2.490 -1.398; C 2.202 2.671 -0.690; C 2.811 1.479 0.044; O 4.044 1.489 0.243; O 2.068 0.527 0.474; C 0.929 1.396 -2.485; O 0.533 0.217 -2.144; O 1.387 1.681 -3.596; H -1.141 2.307 -0.901; H -0.216 2.808 0.377; H 0.624 3.433 -1.916; H 2.940 3.032 -1.419; H 2.092 3.472 0.062; O -2.081 -0.418 -0.592; O 0.698 -2.066 -0.095; O -0.462 -0.215 2.132; H 1.468 -2.228 0.518; H 0.361 -0.403 2.689; H -2.217 -1.273 -1.096; H -0.011 -2.738 0.126; H -1.087 -0.981 2.297; H -2.766 -0.373 0.137; O 4.955 -0.990 0.922; H 5.568 -0.900 1.667; H 4.642 -0.066 0.729; O -2.257 -2.659 -2.000; H -1.533 -2.476 -2.660; H -3.064 -2.825 -2.511; O 2.763 -2.404 1.591; H 3.599 -1.922 1.333; H 3.028 -3.314 1.793; O -0.898 -6.404 0.455; H -0.923 -6.761 1.357; H -0.019 -6.646 0.122; O -3.805 -0.261 1.417; H -4.728 -0.488 1.229; H -3.426 -1.029 1.908; O -2.665 1.827 -2.206; H -3.537 2.177 -1.974; H -2.593 0.982 -1.713; O 1.696 -0.774 3.508; H 1.501 -1.251 4.329; H 2.124 -1.437 2.910; O -1.343 -3.702 0.356; H -1.182 -4.676 0.387; H -1.785 -3.506 -0.502; O -2.200 -2.212 2.430; H -1.946 -2.857 1.718; H -2.234 -2.710 3.260; O -2.303 1.781 2.782; H -3.027 1.331 2.306; H -1.563 1.145 2.680; O -0.245 -1.933 -3.630; H 0.116 -1.141 -3.161; H 0.492 -2.561 -3.672; O -0.761 3.892 1.910; H -1.425 3.223 2.202; H -1.282 4.657 1.625"}], "run_times": ["a search by a learned potential (OrbMol-v2, with a cheap continuum), with single points by B3LYP-D4 in C-PCM water in PySCF, 2 runs (3 to 25 atoms): 18 to 179 s each on 8 vCPUs (AMD EPYC).", "relaxation of the likeliest forms by B3LYP-D4 in C-PCM water, in PySCF, 3 runs (14 to 25 atoms): 99 to 591 s each on 8 vCPUs (AMD EPYC, Intel Xeon).", "a search by a learned potential (OrbMol-v2, with a cheap continuum), with single points and forces by B3LYP-D4 in C-PCM water in PySCF (25 atoms): 411 s on 8 vCPUs (AMD EPYC).", "relaxation of the likeliest forms by B3LYP-D4 in C-PCM water, in PySCF (3 atoms): 17 s on 4 vCPUs (AMD EPYC).", "vibrations by B3LYP-D4 in C-PCM water, in PySCF, 2 runs (3 to 14 atoms): 5 to 383 s each on 4 vCPUs (AMD EPYC).", "def2-TZVPD single points in PySCF, in four functionals in SMD water, and in ωB97M-V also in C-PCM and a vacuum, 9 runs (3 to 25 atoms): 11 to 1,458 s each on 4 vCPUs (AMD EPYC, Intel Xeon).", "vibrations by B3LYP-D4 in C-PCM water, in PySCF, 6 runs (19 to 30 atoms): 238 to 1,478 s each on 16 vCPUs (AMD EPYC, Intel Xeon).", "a search of outer waters by a learned potential (OrbMol-v2, with a cheap continuum), 10 runs (50 to 69 atoms): 778 to 2,357 s each on 32 vCPUs (AMD EPYC, Intel Xeon).", "relaxation with outer waters by B3LYP-D4 in C-PCM water, in PySCF, 8 runs (50 to 61 atoms): 674 to 1,228 s each on 16 vCPUs (AMD EPYC, Intel Xeon).", "def2-TZVPD single points in PySCF, in three functionals in SMD water, 5 runs (50 to 55 atoms): 799 to 1,727 s each on 16 vCPUs (AMD EPYC, Intel Xeon).", "def2-TZVPD single points in PySCF, in three functionals in SMD water, 4 runs (60 to 66 atoms): 846 to 1,249 s each on 32 vCPUs (AMD EPYC, Intel Xeon).", "vibrations with outer waters by B3LYP-D4 in C-PCM water, in PySCF, 13 runs (50 to 60 atoms): 1,086 to 2,842 s each on 32 vCPUs (AMD EPYC, Intel Xeon).", "a search by a learned potential (OrbMol-v2, with a cheap continuum), with single points by B3LYP-D4 in C-PCM water in PySCF (14 atoms): 105 s on 16 vCPUs (AMD EPYC).", "a search by a learned potential (OrbMol-v2, with a cheap continuum), with single points and forces by B3LYP-D4 in C-PCM water in PySCF (33 atoms): 840 s on 16 vCPUs (AMD EPYC).", "relaxation of the likeliest forms by B3LYP-D4 in C-PCM water, in PySCF (30 atoms): 923 s on 16 vCPUs (AMD EPYC).", "def2-TZVPD single points in PySCF, in four functionals in SMD water, and in ωB97M-V also in C-PCM and a vacuum, 3 runs (27 to 30 atoms): 731 to 1,067 s each on 8 vCPUs (AMD EPYC, Intel Xeon).", "a search for forms with more bound waters by a learned potential (OrbMol-v2, with a cheap continuum), with single points by B3LYP-D4 in C-PCM water in PySCF (33 atoms): 119 s on 8 vCPUs (Intel Xeon).", "relaxation with outer waters by B3LYP-D4 in C-PCM water, in PySCF, 2 runs (66 to 69 atoms): 1,091 to 1,216 s each on 32 vCPUs (AMD EPYC).", "def2-TZVPD single points in PySCF, in three functionals in SMD water (69 atoms): 1,175 s on 60 vCPUs (AMD EPYC)."]}